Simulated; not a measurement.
{"material": "amorphous SiO₂/largely crystalline HfO₂ with an oxide layer of Bi, at 3.6×10¹⁴ cations/cm²", "family": "thinner and thicker dipole layers between amorphous silica and largely crystalline hafnia", "design": {"dopant": "Bi", "codopant": null, "share": 50, "cations": 4}, "added_cations_1e14_per_cm2": {"Bi": 3.63}, "method": "Learned potentials made this structure. NEP89 quenched the two films, and PET-MAD relaxed them, and then, with every mass set to 25 u, melted the middle of the stack at 5000 K, held it at 3200 K for 4.5 ps, cooled it to 1400 K in 9 ps and then to 100 K, and relaxed it. r²SCAN at 500 eV (PAW, Γ point, dipole correction) then relaxed it for up to 12 steps, towards 0.12 eV/Å. Atoms tagged 0 stayed where the potentials put them, and those tagged 2 moved as one body. The undoped stacks' and crystalline oxides' values were calculated beforehand in the DFT code, with the same PAW files. A threshold shift is the vacuum step of a blank, which is the same stack with a layer of HfO₂, less this stack's. The blank's layer has as many cations as this one. What HSE06 adds to the blank is taken from a blank with eight. No cell was tested for whether bonds still join the silica to the hafnia.", "check_against_measurements": "At this dose the method failed its check. With La, Al and Y, mean shifts from the blank were 0.165 V off, where predicting no shift gives 0.166, though the three came out in the measured order. From the stack with no layer, which wasn't the check's zero, they were 0.05 V off. The measured values were interpolated or scaled from other doses, and the other elements and quantities are unchecked at this one. No measured shift was compared for Bi.", "limits": "There is no silicon channel, gate metal or fixed charge, and the layer was put at the interface by hand. The potentials have no explicit long-range electrostatics. PET-MAD's energies favour large dipoles more than r²SCAN's do, so it probably exaggerates differences between layers. The slab's free faces can set its gap. The melt's height is fixed by an assumed volume for each oxide, which the added thickness mostly repeats.", "note": "This is one small glass. Its step scatters from glass to glass by 0.6 to 1.2 V, depending on the layer, so only the mean of many is a prediction. A state's shares are as the DFT code divides it among the atoms, and another division would give other shares.", "zero_of_the_shifts": "The blank only adds HfO₂ to HfO₂, which should shift nothing, yet its vacuum step lies 0.21 ± 0.05 V from that of the stack with no layer, for an unknown cause. So the zero of these shifts is unsure by about that much, and those from the blank were mostly more negative than the measured ones.", "threshold_shift_of_all_cells_V": {"mean": -0.483, "standard_error": 0.069, "cells": 128, "mean_from_the_stack_with_no_layer": -0.269}, "r2SCAN": {"vacuum_step_hafnia_less_silica_eV": 0.07, "slab_gap_eV": 3.451, "highest_filled_state_shares": {"O": 0.95, "Si": 0.0, "Hf": 0.05, "Bi": 0.0}, "lowest_empty_state_shares": {"O": 0.46, "Si": 0.02, "Hf": 0.09, "Bi": 0.42}, "threshold_shift_V": -1.259, "largest_force_left_eV_per_angstrom": 0.1, "dopants": {"Bi": {"effective_coordination_number": 3.38, "oxygen_bond_angstrom": 2.168, "share_of_its_oxygens_on_Si": 0.08, "share_of_its_oxygens_on_Hf": 0.92}}, "Si_O_Si_bridges": 45, "oxygens_on_one_Si": 6, "O_O_bonds": 0}, "structure_from_the_learned_potentials": {"cell_angstrom": [10.5, 10.5, 28.0], "elements": "O O Si O O O O O O O Si O O O Si Si O O Si Si O O Si Si O O Si O Si Si O Si Si Si Si Si O Si Si O Si O Si O O O O O Si O O O O O O Si O O O O O O O Si O O Si O O O O O O Hf Hf Hf O O O Hf O O O O O Hf O O O Hf Hf Hf O O O Hf O O O O O Hf O O O O O O O Hf O O O O Hf O Hf O O Hf Hf O O O Hf O O O O O Hf O Hf Hf Hf Hf O Hf O O O Hf O Hf O Bi O O Bi Bi Bi O O O", "tags": "1010001011010010111101101000001110001111111110101111000010000010000101112211222121112211111212222121121221212212111112122111222222211112111222211111111111", "positions_angstrom": [[8.406, 8.75, 10.018], [10.096, 2.97, 6.095], [1.038, 9.794, 11.239], [10.276, 7.886, 8.218], [8.275, 9.634, 7.575], [0.673, 5.413, 7.337], [8.145, 4.484, 10.51], [6.567, 9.819, 5.43], [1.116, 6.246, 9.767], [0.804, 0.782, 11.856], [7.968, 6.648, 6.444], [5.873, 6.431, 13.388], [10.433, 0.871, 7.64], [6.603, 4.826, 8.436], [6.251, 7.228, 12.071], [10.237, 1.318, 6.085], [4.348, 2.826, 13.454], [1.106, 2.245, 16.221], [7.883, 1.421, 11.782], [2.161, 5.586, 10.822], [8.426, 7.992, 5.588], [3.837, 1.99, 11.102], [5.016, 2.715, 11.965], [3.906, 7.888, 7.994], [3.4, 6.624, 11.013], [9.047, 0.356, 5.461], [1.273, 0.52, 8.471], [5.052, 3.951, 6.615], [8.095, 9.594, 5.962], [8.754, 8.41, 8.527], [5.578, 3.94, 10.995], [3.734, 8.211, 10.981], [3.17, 2.657, 9.773], [2.573, 0.771, 5.931], [4.541, 2.48, 7.065], [5.128, 10.182, 6.095], [2.484, 9.12, 11.549], [0.099, 2.174, 12.291], [8.677, 8.936, 11.572], [7.786, 7.838, 12.372], [6.614, 4.891, 10.11], [5.127, 8.406, 11.808], [1.676, 6.002, 13.86], [2.712, 4.174, 10.186], [1.462, 5.532, 12.278], [2.347, 10.496, 7.366], [6.393, 1.84, 12.219], [4.578, 6.407, 7.845], [9.176, 3.339, 10.021], [10.471, 3.207, 11.033], [6.369, 6.384, 10.683], [8.348, 1.925, 10.298], [7.896, 7.128, 8.013], [5.435, 1.147, 6.777], [3.135, 2.264, 6.269], [9.962, 4.317, 7.057], [8.008, 10.34, 11.984], [4.354, 2.448, 8.672], [2.32, 7.533, 7.755], [6.473, 6.124, 6.087], [8.878, 5.3, 6.334], [1.109, 0.936, 5.25], [4.032, 8.598, 9.44], [0.96, 6.769, 8.231], [9.624, 3.639, 8.504], [4.681, 8.892, 6.98], [5.628, 5.337, 7.238], [1.88, 1.829, 9.239], [3.78, 10.468, 5.171], [10.284, 8.901, 11.817], [0.776, 2.601, 13.689], [0.913, 9.947, 9.625], [5.827, 5.696, 20.818], [7.082, 2.194, 22.4], [8.047, 3.708, 17.631], [7.802, 7.011, 17.778], [8.55, 5.698, 21.005], [5.828, 2.195, 20.817], [5.79, 0.445, 22.774], [3.212, 5.702, 18.692], [5.788, 7.451, 22.774], [0.032, 0.348, 19.028], [6.424, 2.462, 17.551], [7.123, 5.277, 18.33], [0.535, 3.947, 22.766], [9.666, 7.446, 21.292], [8.656, 7.843, 15.996], [9.45, 7.382, 19.068], [8.412, 3.543, 15.502], [4.294, 2.201, 18.271], [4.797, 8.226, 17.42], [7.084, 9.193, 22.4], [4.25, 3.988, 19.146], [3.302, 2.197, 21.014], [5.83, 9.192, 20.816], [9.664, 3.946, 21.292], [0.536, 0.446, 22.767], [3.057, 5.327, 14.375], [8.552, 9.196, 21.006], [8.689, 0.393, 15.202], [6.102, 10.03, 16.741], [4.414, 7.449, 21.304], [6.222, 7.139, 16.336], [8.231, 7.445, 22.822], [2.976, 3.947, 22.826], [1.58, 7.087, 18.655], [5.788, 3.949, 22.775], [0.629, 9.102, 16.671], [8.229, 3.946, 22.818], [1.827, 9.195, 22.399], [9.611, 3.882, 19.142], [0.534, 7.446, 22.767], [4.267, 7.37, 19.206], [9.373, 2.094, 17.371], [4.792, 6.134, 15.098], [5.863, 4.52, 15.529], [0.624, 2.227, 18.519], [0.578, 5.69, 20.81], [1.6, 4.382, 18.36], [1.828, 5.694, 22.398], [7.083, 5.696, 22.399], [2.993, 9.27, 17.499], [3.842, 6.243, 16.959], [4.011, 2.374, 16.225], [9.665, 0.447, 21.294], [3.3, 9.199, 21.014], [2.975, 0.447, 22.829], [3.3, 5.698, 21.012], [0.574, 2.194, 20.812], [8.231, 0.445, 22.821], [4.416, 0.447, 21.305], [4.849, 0.437, 19.094], [2.547, 2.201, 14.819], [1.206, 9.175, 18.499], [9.727, 2.013, 15.395], [4.416, 3.949, 21.302], [1.648, 7.604, 14.145], [2.26, 9.011, 15.462], [2.461, 1.573, 18.446], [0.577, 9.192, 20.812], [8.548, 2.196, 21.005], [1.829, 2.196, 22.398], [2.974, 7.447, 22.827], [0.098, 5.698, 18.656], [4.113, 8.214, 15.364], [6.882, 10.468, 18.78], [9.025, 2.02, 12.818], [6.638, 8.384, 18.561], [8.932, 5.82, 14.902], [5.983, 2.523, 15.271], [7.309, 9.274, 15.119], [0.412, 5.345, 14.656], [2.487, 0.306, 14.616], [9.345, 5.49, 17.006]]}, "structure_after_r2SCAN": {"cell_angstrom": [10.5, 10.5, 28.0], "elements": "O O Si O O O O O O O Si O O O Si Si O O Si Si O O Si Si O O Si O Si Si O Si Si Si Si Si O Si Si O Si O Si O O O O O Si O O O O O O Si O O O O O O O Si O O Si O O O O O O Hf Hf Hf O O O Hf O O O O O Hf O O O Hf Hf Hf O O O Hf O O O O O Hf O O O O O O O Hf O O O O Hf O Hf O O Hf Hf O O O Hf O O O O O Hf O Hf Hf Hf Hf O Hf O O O Hf O Hf O Bi O O Bi Bi Bi O O O", "tags": "1010001011010010111101101000001110001111111110101111000010000010000101112211222121112211111212222121121221212212111112122111222222211112111222211111111111", "positions_angstrom": [[8.446, 8.834, 9.997], [10.096, 2.97, 6.095], [1.107, 9.79, 11.22], [10.276, 7.886, 8.218], [8.275, 9.634, 7.575], [0.673, 5.413, 7.337], [8.184, 4.47, 10.516], [6.567, 9.819, 5.43], [1.13, 6.246, 9.766], [0.848, 0.778, 11.81], [7.968, 6.648, 6.444], [6.033, 6.349, 13.231], [10.433, 0.871, 7.64], [6.603, 4.826, 8.436], [6.351, 7.233, 11.972], [10.237, 1.318, 6.085], [4.478, 2.83, 13.404], [1.391, 2.247, 16.17], [7.986, 1.427, 11.76], [2.218, 5.596, 10.789], [8.426, 7.992, 5.588], [3.874, 2.005, 11.085], [5.095, 2.714, 11.914], [3.906, 7.888, 7.994], [3.459, 6.639, 10.926], [9.047, 0.356, 5.461], [1.273, 0.52, 8.471], [5.052, 3.951, 6.615], [8.095, 9.594, 5.962], [8.754, 8.41, 8.527], [5.617, 3.961, 10.957], [3.8, 8.222, 10.956], [3.177, 2.658, 9.77], [2.573, 0.771, 5.931], [4.541, 2.48, 7.065], [5.128, 10.182, 6.095], [2.561, 9.138, 11.529], [0.198, 2.191, 12.27], [8.764, 8.955, 11.547], [7.879, 7.83, 12.29], [6.661, 4.894, 10.092], [5.207, 8.401, 11.758], [1.951, 6.008, 13.828], [2.74, 4.186, 10.137], [1.6, 5.522, 12.271], [2.347, 10.496, 7.366], [6.475, 1.831, 12.113], [4.578, 6.407, 7.845], [9.235, 3.338, 10.031], [10.549, 3.239, 11.017], [6.448, 6.42, 10.569], [8.457, 1.9, 10.268], [7.896, 7.128, 8.013], [5.435, 1.147, 6.777], [3.135, 2.264, 6.269], [9.962, 4.317, 7.057], [8.123, 10.352, 12.009], [4.354, 2.448, 8.672], [2.32, 7.533, 7.755], [6.473, 6.124, 6.087], [8.878, 5.3, 6.334], [1.109, 0.936, 5.25], [4.064, 8.633, 9.414], [0.96, 6.769, 8.231], [9.624, 3.639, 8.504], [4.681, 8.892, 6.98], [5.628, 5.337, 7.238], [1.884, 1.832, 9.232], [3.78, 10.468, 5.171], [10.366, 8.874, 11.786], [0.951, 2.587, 13.634], [0.961, 9.922, 9.605], [6.291, 5.714, 20.652], [7.546, 2.212, 22.234], [8.397, 3.696, 17.564], [8.19, 6.988, 17.648], [9.014, 5.716, 20.839], [6.291, 2.212, 20.652], [6.254, 0.463, 22.609], [3.614, 5.723, 18.584], [6.252, 7.468, 22.608], [0.369, 0.35, 18.919], [6.729, 2.45, 17.42], [7.448, 5.273, 18.18], [0.999, 3.964, 22.6], [10.13, 7.464, 21.127], [9.053, 7.766, 15.843], [9.828, 7.354, 18.904], [8.691, 3.477, 15.452], [4.592, 2.175, 18.177], [5.182, 8.245, 17.265], [7.548, 9.21, 22.234], [4.632, 3.988, 18.986], [3.766, 2.215, 20.848], [6.294, 9.209, 20.65], [10.128, 3.964, 21.126], [1.0, 0.463, 22.601], [3.337, 5.312, 14.278], [9.016, 9.213, 20.84], [9.032, 0.308, 15.106], [6.464, 10.039, 16.592], [4.878, 7.467, 21.138], [6.604, 7.14, 16.155], [8.695, 7.462, 22.657], [3.44, 3.964, 22.66], [1.976, 7.136, 18.5], [6.252, 3.966, 22.609], [1.025, 9.176, 16.57], [8.693, 3.964, 22.652], [2.29, 9.213, 22.234], [10.035, 3.902, 18.987], [0.998, 7.464, 22.601], [4.681, 7.404, 19.048], [9.65, 2.016, 17.326], [5.088, 6.099, 14.995], [6.142, 4.479, 15.382], [0.973, 2.213, 18.387], [1.042, 5.708, 20.644], [2.015, 4.405, 18.196], [2.292, 5.712, 22.232], [7.547, 5.714, 22.234], [3.414, 9.3, 17.322], [4.219, 6.264, 16.845], [4.29, 2.333, 16.141], [10.129, 0.465, 21.128], [3.763, 9.216, 20.848], [3.439, 0.465, 22.663], [3.764, 5.716, 20.846], [1.038, 2.212, 20.646], [8.695, 0.463, 22.655], [4.88, 0.465, 21.139], [5.249, 0.431, 18.95], [2.824, 2.231, 14.731], [1.659, 9.252, 18.381], [10.007, 1.94, 15.37], [4.88, 3.966, 21.137], [1.969, 7.615, 14.052], [2.629, 9.042, 15.335], [2.785, 1.446, 18.337], [1.04, 9.209, 20.646], [9.012, 2.213, 20.84], [2.292, 2.214, 22.232], [3.438, 7.464, 22.661], [0.522, 5.718, 18.479], [4.472, 8.206, 15.207], [7.286, 10.474, 18.636], [9.119, 2.061, 12.782], [7.045, 8.398, 18.38], [9.239, 5.759, 14.797], [6.29, 2.477, 15.232], [7.638, 9.186, 15.014], [0.746, 5.373, 14.712], [2.784, 0.343, 14.482], [9.661, 5.431, 16.891]]}, "run_times": ["melt and quench of 2 cells with the learned potential PET-MAD, 64 runs (154 atoms): 1,754 to 5,091 s each on 4 vCPUs (AMD EPYC, Intel Xeon).", "r²SCAN relaxation, 128 runs (154 atoms): 95 to 1,143 s each on 16 vCPUs (AMD EPYC, Intel Xeon).", "HSE06 single point, 4 runs (154 atoms): 344 to 1,081 s each on 16 vCPUs (AMD EPYC, Intel Xeon)."]}